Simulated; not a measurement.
{"formula": "K2U(PO4)2", "space_group": "P-3", "property": "electric field gradients and quadrupole couplings", "method": {"name": "r²SCAN+U (U = 1 eV on uranium)", "program": "dft", "known_error": "In our tests on 74 crystals, none a known magnet or with a U, 83 quadrupole couplings lay typically 10% from the measured ones, but small ones can be far off, and in four salts with nearly degenerate d orbitals Fe's Mössbauer splittings were mostly 1.6 to 3 times too large."}, "notes": ["The gradients are for atoms at rest. Vzz is the tensor's principal value of largest size. A coupling is the size of eQVzz/h, for the isotope's tabulated quadrupole moment Q (Stone, IAEA, INDC(NDS)-0833, 2021). A site's number counts its element's sites in the structure's order.", "Spin–orbit coupling is left out, which can move the gradients at and beside U. In our tests it moved some heavy elements' by next to nothing, and Bi's in Bi₂Se₃ by over half.", "The gradients are those of the magnetic state, whose order, uneven filling of the orbitals or slight distortion can give a site a gradient or an asymmetry that the structure's symmetry forbids. Where it makes a site's atoms differ, the largest is given. An NQR line leaves out the hyperfine field of that order, which would split it.", "The remaining notes are on the crystal's structure and ground state.", "The ground state's moments on uranium are the spins alone, without the orbital moments that spin–orbit coupling brings. The real moments on uranium, and their order, may be quite different, or they may vanish.", "In our tests on UO₂, CeO₂ and CeF₃, the gap in r²SCAN+U was about 1 to 3 eV too narrow (against the measured gaps in Chen and Kaltsoyannis, J. Phys. Chem. C 126, 11426, 2022; Lukens et al., Chemical Science, 2023; and Itoh et al., Journal of Luminescence, 2009).", "With spin–orbit coupling a gap in r²SCAN+U is usually too narrow, so it needn't be nearer the real one than the gap without.", "r²SCAN+U can choose the wrong magnetic order, or give one to a crystal that really has none."], "caution": "The crystal's structure or ground state is in some doubt; see the notes after the results.", "values": {"sites": {"K": {"Vzz_1e21_V_per_m2": -2.58, "asymmetry": 0.0, "Vzz_axis": "along c (towards a neighbouring O)", "isotope": "39K", "quadrupole_coupling_size_MHz": 3.76, "highest_NQR_line_MHz": 1.88}, "U": {"Vzz_1e21_V_per_m2": null}, "P": {"Vzz_1e21_V_per_m2": -2.7, "asymmetry": 0.0}, "O1": {"Vzz_1e21_V_per_m2": 7.52, "asymmetry": 0.0, "isotope": "17O", "quadrupole_coupling_size_MHz": 4.65, "highest_NQR_line_MHz": 1.4}, "O2": {"Vzz_1e21_V_per_m2": 8.45, "asymmetry": 0.11, "isotope": "17O", "quadrupole_coupling_size_MHz": 5.23, "highest_NQR_line_MHz": 1.57}}}, "structure": {"cell": {"a": 5.21, "c": 9.422}, "sites": [["K", "2d", "1/3", "2/3", 0.3567], ["U", "1a", 0, 0, 0], ["P", "2d", "1/3", "2/3", 0.7952], ["O", "2d", "1/3", "2/3", 0.6349], ["O", "6g", 0.0702, 0.3748, 0.8537]], "relaxed_in": "r²SCAN+U (U = 1 eV on uranium)", "starting_structure": "a guess, made by putting other elements into another crystal's structure, and relaxing or resizing it with learned potentials"}, "ground_state": {"method": "r²SCAN+U", "program": "dft", "energy_above_hull_meV_per_atom": 0, "magnetic_order": "ferromagnetic", "kind_of_order_is_decided_in_this_method": false}, "notes_on_the_results": {"notes": ["In 10²¹ V/m², Vzz comes out as −10.6 (asymmetry 0.00) at U. That isn't given as a value, since the f shell may be partly filled, and this calculation can't be relied on for which of its orbitals are filled.", "The remaining notes are on the crystal's structure and ground state.", "The magnetic order is undecided, since the lowest states are too close to rank with confidence.", "The electrons with a U may settle in several states, and this is the lowest that a search found in this cell."]}, "run_times": {"this_property": ["r²SCAN+U single point with electric field gradients (13 atoms, 196 k-points, spin-polarised): 22 s on 16 vCPUs (Intel Xeon)."]}}